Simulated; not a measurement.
{"material": "amorphous HfO₂", "defect": "W in place of Hf", "method": "These results are calculated by density functional theory, in the hybrid HSE06 unless a key names another functional. The film is modelled by 6 periodic cells, with no surface, which were chosen from 12 for a low energy and a wide gap. First the learned potential PET-MAD-S 1.6 quenched them from the melt at about 70 K/ps, with springs to keep hot anions from pairing. r²SCAN then aged each by keeping whichever of over 100 local disturbances lowered it, and r²SCAN+rVV10 relaxed it to zero stress. Plain r²SCAN then relaxed its atoms once more. Each site is a random Hf atom of a cell. The film only relaxes about the defect, and isn't melted or annealed with it, so an impurity that was there during growth may be bonded otherwise. Our plane-wave PAW DFT code relaxed each charge at fixed volume and spin, first in r²SCAN (500 eV) from distorted starts and from the neighbouring charges' structures, and then in HSE06 (450 eV) from the best of those, at Γ. Spin–orbit coupling and zero-point motion are left out. Charged cells have Kumagai and Oba's correction, and vertical levels that of Gake et al., both in our own code, with the film's dielectric constants from perturbation theory in r²SCAN, at Γ in one to three of its cells.", "known_error": "In our tests, mostly on vacancies, H and main-group guests in oxides and nitrides, a site's thermodynamic level in HSE06 moved by 0.05 eV in VASP at the same structures (root mean square), by 0.2 in a cell four times as large, and by 0.2 with 60% more starts, which moved a mean of six sites by 0.1. Most hardly moved, and a few by 1 eV or more. Those starts moved HSE06's vertical levels by 0.4 eV, and formation energies in both HSE06 and r²SCAN by 0.2, apart from two sites in Si₃N₄. Where we compared them, HSE06's gaps of such cells lay from about 1.5 eV under measured ones (SiO₂ and AlN) to about 1 over (Nb₂O₅), so whether a level near an edge is in a real film's gap isn't settled.", "check_against_measurements": "In HSE06, eleven vertical levels in amorphous oxides were 0.9 eV from measured absorption, photoemission and detrapping energies (root mean square), which misses our bar of 0.6, though an absorption also has the attraction that these leave out. The error in a change was 1.2 eV, against 2.1 for predicting none. HSE06's thermodynamic levels in two silicate glasses failed against redox potentials in melts: under 80% of pairs were in order, and changes were worse than predicting none. A melt compensates each charge and these cells don't, and the errors follow the defect's charge, by about 1 eV for each unit.", "definitions": "A level is the Fermi level at which two relaxed charges are equal in energy, whatever barrier lies between them. A vertical level keeps the atoms of its first charge, and has no attraction between electron and hole. Each method's edges are its own highest filled and lowest empty levels of the same cell with nothing added. They can be tail states, and they and the film's own traps can lie on the miscoordinated atoms that a fast quench leaves. U is the level at which a charge gains an electron less that at which it loses one. It is given only at sites where every carrier is on or beside the defect, and the spin on the W changes in both steps with no bond between anions made or broken, so its mean needn't be the difference of the mean levels. A carrier counts as spread if under about half of it lies in a sphere of 15 atoms' volume. So small a cell can't hold a shallow, hydrogen-like state. A state with no unpaired electron is spin-restricted. Each method has its own state of each charge, which is the lowest that it found, except that one with a spread carrier has to be 0.7 eV lower to count, and one with a carrier trapped elsewhere 0.5 eV. Charges that weren't tried can be lower, as the film itself can trap further carriers. A bond is any contact within 0.45 Å of the covalent radii's sum that no third atom bridges at over 80°. Formation energies have the Fermi level at the method's own valence edge, and exchange atoms with bcc W and hcp Hf. They leave out what the glass itself gained, where undoing the defect shows a gain. If the W held all the change, its formal valence would be the charge plus 4. An atom's spin or share is that in its Voronoi cell.", "charges_tried": ["+2", "+1", "0", "−1"], "site": "1 of 6", "place_angstrom": [7.63, 8.93, 0.02], "bonds_of_the_Hf_that_was_there_in_r2scan": "O at 2.06, O at 2.09, O at 2.10, O at 2.11, O at 2.19, O at 2.20, O at 2.36, O at 2.53 Å", "the_host_cells_atoms_by_number_of_bonds_in_r2scan": {"Hf": {"6": 14, "7": 14, "8": 8}, "O": {"2": 1, "3": 41, "4": 29, "5": 1}}, "structure_before_relaxing_made_from_the_r2scan_host": {"lattice_angstrom": [[10.566, 0.143, -0.157], [0.142, 10.863, -0.103], [-0.16, -0.101, 11.085]], "positions_angstrom": {"Hf1": [2.83, 9.88, 4.2], "Hf2": [1.1, 7.46, 5.82], "Hf3": [1.39, 3.92, 6.67], "Hf4": [3.85, 0.9, 6.82], "Hf5": [0.51, 0.97, 2.54], "Hf6": [5.43, 5.91, 0.82], "Hf7": [6.88, 2.79, 9.57], "Hf8": [0.2, 3.37, 9.79], "Hf9": [7.76, 5.95, 9.0], "Hf10": [4.7, 8.28, 9.58], "Hf11": [6.27, 1.46, 5.02], "Hf12": [2.4, 4.17, 1.29], "Hf13": [4.3, 10.54, 1.34], "Hf14": [9.91, 8.02, 3.05], "Hf15": [9.15, 10.54, 5.29], "Hf16": [3.37, 2.3, 9.87], "Hf17": [4.66, 7.24, 6.59], "Hf18": [7.89, 0.35, 2.36], "Hf19": [9.37, 0.56, 10.02], "Hf20": [6.86, 10.21, 8.13], "Hf21": [10.09, 8.23, 8.78], "Hf22": [8.76, 3.55, 6.16], "Hf23": [6.33, 8.5, 3.11], "Hf24": [0.06, 4.59, 3.46], "Hf25": [2.98, 2.38, 4.25], "Hf26": [1.3, 10.69, 7.79], "Hf27": [5.25, 2.62, 1.64], "Hf28": [8.43, 3.65, 1.19], "Hf29": [0.07, 6.25, 0.44], "Hf30": [7.87, 7.48, 5.91], "Hf31": [2.57, 5.91, 9.0], "Hf32": [5.49, 4.24, 6.86], "Hf33": [1.37, 9.25, 11.39], "Hf34": [6.95, 5.21, 3.91], "Hf35": [3.57, 5.76, 3.68], "O36": [3.37, 9.23, 10.92], "O37": [9.57, 8.49, 5.09], "O38": [4.22, 0.54, 4.81], "O39": [8.63, 4.25, 3.15], "O40": [2.27, 2.12, 6.36], "O41": [9.65, 5.28, 9.69], "O42": [1.65, 5.54, 2.61], "O43": [7.63, 1.1, 8.89], "O44": [7.4, 4.0, 7.93], "O45": [3.64, 5.94, 1.58], "O46": [0.39, 12.24, 8.94], "O47": [6.81, 3.52, 5.24], "O48": [5.11, 5.43, 5.17], "O49": [10.19, 3.73, 7.6], "O50": [8.99, 2.66, 10.37], "O51": [10.46, 3.65, 5.08], "O52": [4.62, 2.68, 5.79], "O53": [3.1, 7.26, 5.18], "O54": [4.35, 1.15, 11.2], "O55": [5.33, 8.9, 7.7], "O56": [0.48, 11.11, 0.58], "O57": [2.15, -0.59, 2.12], "O58": [1.9, 2.61, -0.04], "O59": [2.14, 3.74, 8.69], "O60": [1.23, 8.68, 4.12], "O61": [7.28, 10.46, 4.15], "O62": [7.04, 4.73, 10.56], "O63": [3.84, 1.41, 2.5], "O64": [6.16, 7.8, 1.01], "O65": [2.97, 0.69, 8.67], "O66": [1.38, 2.88, 2.81], "O67": [6.01, 9.84, 10.01], "O68": [10.43, 4.32, 0.96], "O69": [8.49, 10.78, 0.35], "O70": [8.93, 7.05, 7.67], "O71": [0.64, 8.7, 7.35], "O72": [0.51, 8.13, 1.46], "O73": [8.61, 9.6, 9.19], "O74": [5.5, 6.5, 3.01], "O75": [8.98, 7.48, 10.52], "O76": [10.68, 6.4, 4.44], "O77": [6.57, 1.85, 3.04], "O78": [4.28, 3.85, 0.23], "O79": [2.4, 4.37, 4.91], "O80": [1.57, 5.08, 10.73], "O81": [3.95, 5.31, 7.51], "O82": [3.97, 3.81, 2.96], "O83": [7.83, 7.12, 3.82], "O84": [8.25, 5.44, 5.61], "O85": [5.99, 8.08, 5.23], "O86": [9.84, 10.76, 3.3], "O87": [0.06, 11.17, 6.43], "O88": [6.11, -0.6, 1.78], "O89": [9.62, 6.34, 2.04], "O90": [6.39, 6.3, 7.3], "O91": [4.21, 6.37, 10.19], "O92": [3.28, 7.69, 8.19], "O93": [6.61, 7.43, 9.67], "O94": [6.91, 2.36, 0.45], "O95": [5.85, 0.65, 6.95], "O96": [9.22, 1.97, 2.02], "O97": [1.09, 7.4, 10.07], "O98": [8.2, 1.56, 5.74], "O99": [6.47, 4.42, 1.95], "O100": [8.0, 9.49, 6.66], "O101": [0.52, 9.84, 9.56], "O102": [8.29, 8.94, 2.13], "O103": [1.32, 5.94, 7.26], "O104": [1.69, 0.76, 4.18], "O105": [2.78, 10.13, 6.31], "O106": [4.37, 9.18, 3.05], "O107": [5.03, 2.86, 8.65], "W108": [7.63, 8.93, 0.02]}}, "gap_in_hse06_ev": 5.63, "gap_in_r2scan_ev": 4.49, "levels": [{"charges": "+2/+1", "above_valence_edge_in_hse06_ev": 3.13, "below_conduction_edge_in_hse06_ev": 2.51, "above_valence_edge_in_r2scan_ev": 2.51}, {"charges": "+1/0", "above_valence_edge_in_hse06_ev": 3.96, "below_conduction_edge_in_hse06_ev": 1.67, "above_valence_edge_in_r2scan_ev": 3.24}, {"charges": "0/−1", "above_valence_edge_in_hse06_ev": 4.85, "below_conduction_edge_in_hse06_ev": 0.79, "above_valence_edge_in_r2scan_ev": 4.03}], "vertical_levels": [{"from_charge": "+2", "to_charge": "+1", "above_valence_edge_in_hse06_ev": 4.22, "below_conduction_edge_in_hse06_ev": 1.41}, {"from_charge": "+1", "to_charge": "+2", "above_valence_edge_in_hse06_ev": 1.95, "below_conduction_edge_in_hse06_ev": 3.69}, {"from_charge": "+1", "to_charge": "0", "above_valence_edge_in_hse06_ev": 5.21, "below_conduction_edge_in_hse06_ev": 0.42}, {"from_charge": "0", "to_charge": "+1", "above_valence_edge_in_hse06_ev": 2.89, "below_conduction_edge_in_hse06_ev": 2.74}, {"from_charge": "−1", "to_charge": "0", "above_valence_edge_in_hse06_ev": 3.54, "below_conduction_edge_in_hse06_ev": 2.09}], "u_by_charge_in_hse06_ev": {"+1": 0.84, "0": 0.89}, "states_in_hse06": [{"charge": "+2", "unpaired_electrons": 0, "lowest_of_the_charges_tried_at_fermi_levels": "below 3.13 eV", "formation_energy_in_r2scan_ev": 0.94, "correction_included_in_hse06_ev": 0.19, "bonds_of_the_added_W": "O at 1.85, O at 1.90, O at 1.95, O at 1.95, O at 2.06, O at 2.06, O at 2.32, O at 2.57 Å", "unpaired_electrons_tried_in_either_method": [0], "starts": {"HSE06": 1, "r²SCAN": 7}, "largest_force_ev_per_angstrom": 0.043, "relaxed_positions_of_atoms_that_moved_over_0.15_angstrom": {"O41": [9.61, 5.46, 9.75], "O64": [6.31, 7.81, 0.92], "O67": [6.15, 9.75, 10.12], "O69": [8.4, 10.62, 0.31], "O75": [9.02, 7.76, 10.8], "O93": [6.79, 7.47, 9.71]}}, {"charge": "+1", "unpaired_electrons": 1, "carriers": "on or beside the defect", "lowest_of_the_charges_tried_at_fermi_levels": "above 3.13 eV and below 3.96 eV", "formation_energy_in_r2scan_ev": 3.45, "correction_included_in_hse06_ev": 0.01, "bonds_of_the_added_W": "O at 1.99, O at 2.00, O at 2.01, O at 2.05, O at 2.06, O at 2.12, O at 2.26, O at 2.32 Å", "atoms_with_most_spin": [{"atom": "W108", "spin": 0.74}], "unpaired_electrons_tried_in_either_method": [1], "starts": {"HSE06": 1, "r²SCAN": 9}, "largest_force_ev_per_angstrom": 0.026, "relaxed_positions_of_atoms_that_moved_over_0.15_angstrom": {"O64": [6.4, 7.67, 1.03], "O88": [6.14, -0.76, 1.66]}}, {"charge": "0", "unpaired_electrons": 2, "carriers": "on or beside the defect", "lowest_of_the_charges_tried_at_fermi_levels": "above 3.96 eV and below 4.85 eV", "formation_energy_in_r2scan_ev": 6.69, "bonds_of_the_added_W": "O at 2.05, O at 2.05, O at 2.06, O at 2.08, O at 2.12, O at 2.17, O at 2.19 Å", "atoms_with_most_spin": [{"atom": "W108", "spin": 1.48}], "other_minima": [{"uncorrected_energy_over_this_in_hse06_ev": 0.33, "unpaired_electrons": 0}], "unpaired_electrons_tried_in_either_method": [0, 2], "starts": {"HSE06": 2, "r²SCAN": 15}, "largest_force_ev_per_angstrom": 0.028, "relaxed_positions_of_atoms_that_moved_over_0.15_angstrom": {"O88": [6.01, -0.52, 1.95]}}, {"charge": "−1", "unpaired_electrons": 1, "carriers": "on or beside the defect", "lowest_of_the_charges_tried_at_fermi_levels": "above 4.85 eV", "formation_energy_in_r2scan_ev": 10.73, "correction_included_in_hse06_ev": 0.18, "bonds_of_the_added_W": "O at 1.99, O at 2.06, O at 2.06, O at 2.10, O at 2.13, O at 2.25, O at 2.32 Å", "atoms_with_most_spin": [{"atom": "W108", "spin": 0.82}], "other_minima": [{"uncorrected_energy_over_this_in_hse06_ev": 0.1, "unpaired_electrons": 3}], "unpaired_electrons_tried_in_either_method": [1, 3], "starts": {"HSE06": 2, "r²SCAN": 12}, "largest_force_ev_per_angstrom": 0.024, "relaxed_positions_of_atoms_that_moved_over_0.15_angstrom": {"O64": [6.75, 7.32, 1.29], "O67": [6.12, 9.95, 9.9], "O69": [8.41, 10.66, 0.26], "O73": [8.8, 9.79, 8.88], "O88": [6.12, -0.77, 1.7], "W108": [7.29, 8.88, 0.18]}}]}